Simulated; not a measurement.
{"formula": "C24H18Cl4N2O8", "space_group": "P-1", "property": "band gap", "method": {"name": "HSE06, without phonons or spin–orbit coupling, but for the values that name the coupling", "program": "dft", "known_error": ""}, "notes": ["HSE06's band edges were sought on its k-mesh, at points where the ground state's bands lie at or near their edges, and where its own levels pointed to a narrower gap. So a place that symmetry doesn't fix is usually taken from those bands, and is only rough.", "Coordinates of k are in the reciprocal axes of the conventional cell."], "values": {"band_gap_eV": 1.57, "gap_type": "indirect, but nearly direct", "valence_top_at": "zone-boundary point k = (−0.5, 0.5, 0.5)", "conduction_bottom_at": "zone-boundary point k = (0, 0.5, −0.5)", "least_direct_gap_eV": 1.6, "least_direct_gap_at": "near k = (−0.37, 0.45, 0.46)", "band_gap_with_spin_orbit_eV": 1.58}, "structure": {"cell": {"a": 4.975, "b": 9.325, "c": 13.137, "alpha": 96.86, "beta": 100.05, "gamma": 104.4}, "sites": [["C", "2i", 0.0172, 0.388, 0.3719], ["C", "2i", 0.0487, 0.0942, 0.9212], ["C", "2i", 0.0918, 0.5536, 0.2382], ["C", "2i", 0.1154, 0.8715, 0.994], ["C", "2i", 0.1379, 0.0205, 0.4123], ["C", "2i", 0.141, 0.4314, 0.2808], ["C", "2i", 0.1371, 0.1003, 0.5978], ["C", "2i", 0.1508, 0.9684, 0.9198], ["C", "2i", 0.2598, 0.1156, 0.5132], ["C", "2i", 0.3067, 0.3526, 0.235], ["C", "2i", 0.3682, 0.5234, 0.1142], ["C", "2i", 0.4227, 0.3989, 0.1515], ["H", "2i", 0.0365, 0.3793, 0.733], ["H", "2i", 0.1057, 0.7298, 0.645], ["H", "2i", 0.1225, 0.5438, 0.6093], ["H", "2i", 0.1531, 0.1596, 0.7496], ["H", "2i", 0.1548, 0.6843, 0.1248], ["H", "2i", 0.1852, 0.4023, 0.4412], ["H", "2i", 0.3428, 0.2537, 0.2648], ["H", "2i", 0.4505, 0.5724, 0.0518], ["H", "2i", 0.4498, 0.6624, 0.885], ["O", "2i", 0.0796, 0.1867, 0.8586], ["O", "2i", 0.2063, 0.7592, 0.9964], ["O", "2i", 0.2431, 0.0308, 0.3351], ["O", "2i", 0.2454, 0.1888, 0.6877], ["N", "2i", 0.2034, 0.5949, 0.1574], ["Cl", "2i", 0.3458, 0.9341, 0.8267], ["Cl", "2i", 0.428, 0.7472, 0.4769]], "relaxed_in": "r²SCAN+rVV10", "starting_structure": "a measured one from the Crystallography Open Database"}, "ground_state": {"method": "r²SCAN+rVV10", "program": "dft", "energy_above_hull_meV_per_atom": 290, "band_gap_eV": 0.83, "magnetic_order": "none"}, "notes_on_the_results": {"notes": ["The gap with spin–orbit coupling is HSE06's, plus the 0.01 eV that the coupling adds to the gap in r²SCAN on this structure."]}, "run_times": {"this_property": ["HSE06 single point with band energies (56 atoms, 24 k-points, bands at 6 k-points): 1.7 min on 32 vCPUs (Intel Xeon).", "r²SCAN single point, 2 runs (56 atoms): 14 s (20 k-points) and 37 s (80 k-points) on 16 vCPUs (Intel Xeon).", "r²SCAN single point with band energies, 2 runs (56 atoms, 48 k-points): 31 s (bands at 37 k-points) and 44 s (bands at 143 k-points) on 16 vCPUs (Intel Xeon).", "r²SCAN+SOC single point with band energies (56 atoms, 30 k-points, with a search for the band edges over many further k-points): 2.5 min on 16 vCPUs (Intel Xeon).", "Together these used 2.1 vCPU-hours.", "Of these, the runs added for a study of the band edges with spin–orbit coupling (methods run: r²SCAN, r²SCAN+SOC) used 73 vCPU-minutes.", "A calculation may also rest on runs that weren't added for it."]}}